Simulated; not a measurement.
{"formula": "Ni3Ge", "space_group": "Pm-3m", "property": "pair of antisites", "of": {"defect": "Ge and Ni on each other's sites", "charge": 0}, "method": {"name": "r²SCAN supercell, relaxed in a fixed cell", "program": "dft", "known_error": "It wasn't checked against measurement; in seven tests a larger cell changed it by up to 0.34 eV, and may change it by more where the two atoms aren't neighbours or leave their sites."}, "notes": ["Two nearby atoms of unlike elements, from among Ge and Ni, were exchanged in a supercell of 64 atoms that repeats every 10.0 Å, and all atoms were relaxed in the fixed cell."], "caution": "The crystal's structure or ground state is in some doubt; see the notes after the results.", "structure": {"cell": {"a": 3.533}, "sites": [["Ni", "3c", 0, 0.5, 0.5], ["Ge", "1a", 0, 0, 0]], "relaxed_in": "r²SCAN", "starting_structure": "a calculated one from the Materials Project"}, "values": {"energy_to_exchange_two_nearby_atoms_eV": 1.72}, "ground_state": {"method": "r²SCAN", "program": "dft", "energy_above_hull_meV_per_atom": 0, "magnetic_order": "none"}, "notes_on_the_results": {"notes": ["The pair is Ge–Ni (2.50 Å), whose exchange takes 1.72 eV.", "The mean distance to the atoms that were nearest to each site goes from 2.50 to 2.48 Å with Ni on Ge's site (11 Ni and 1 Ge) and from 2.50 to 2.52 Å with Ge on Ni's site (9 Ni and 3 Ge, which end at 2.38 to 2.83 Å).", "The exchanged atoms' moments: Ni +0.8 μB, against +0.0 on its own site. Each is counted in a sphere whose size follows the atom's shortest bond, so part of a change can come from that. It has a moment of 2.74 μB.", "A learned potential (PET-OMat) gave DFT its first guess, and found no other low minimum by pushing the atoms around this pair, leaving aside any in which it goes back.", "The remaining notes are on the crystal's structure and ground state.", "Learned potentials relaxed some other structures of this formula and put them higher, and DFT didn't calculate them, so one may still be lower."]}, "run_times": {"this_property": ["The learned potential PET-OMat, relaxations of a supercell with an antisite pair (64 atoms, 1 defect position): 26 s on 16 vCPUs (AMD EPYC).", "r²SCAN relaxation in a fixed cell, 3 runs (64 atoms, 3×3×3 k-mesh, 4 steps): from 54 s to 2.5 min (spin-polarised) on 16 vCPUs (AMD EPYC), summing to 4.7 min.", "r²SCAN single point (64 atoms, 3×3×3 k-mesh, spin-polarised): 2.2 min on 16 vCPUs (AMD EPYC).", "r²SCAN single point, 2 runs (4 atoms): 5 s (432 k-points) and 10 s (3,456 k-points) on 4 vCPUs (AMD EPYC).", "r²SCAN single point (64 atoms, 6×6×6 k-mesh, spin-polarised): 6.3 min on 32 vCPUs (AMD EPYC).", "Together these used 5.3 vCPU-hours.", "Its runs, timed or not, include those on the perfect crystal."]}}